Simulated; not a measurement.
{"formula": "Nb5V", "space_group": "Cmmm", "property": "electric field gradients and quadrupole couplings", "method": {"name": "r²SCAN", "program": "dft", "known_error": "In our tests on 74 crystals, none a known magnet or with a U, 83 quadrupole couplings lay typically 10% from the measured ones, but small ones can be far off, and in four salts with nearly degenerate d orbitals Fe's Mössbauer splittings were mostly 1.6 to 3 times too large."}, "notes": ["The gradients are those of the magnetic state, whose order, uneven filling of the orbitals or slight distortion can give a site a gradient or an asymmetry that the structure's symmetry forbids. An NQR line leaves out the hyperfine field of that order, which would split it.", "The remaining notes are on the crystal's structure and ground state.", "r²SCAN can give a metal moments that are too large, or that the real one lacks, and can choose the wrong order."], "caution": "Some of these results are doubtful; see the notes after them.", "values": {"sites": null}, "structure": {"cell": {"a": 4.593, "b": 13.947, "c": 3.273}, "sites": [["Nb", "2a", 0, 0, 0], ["Nb", "4i", 0, 0.3364, 0], ["Nb", "4j", 0, 0.1639, 0.5], ["V", "2c", 0.5, 0, 0.5]], "relaxed_in": "r²SCAN", "starting_structure": "a calculated one from the Alexandria database"}, "ground_state": {"method": "r²SCAN", "program": "dft", "energy_above_hull_meV_per_atom": 34, "magnetic_order": "antiferromagnetic"}, "notes_on_the_results": {"notes": ["The gradients are for atoms at rest. Vzz is the tensor's principal value of largest size, in 10²¹ V/m², and η its asymmetry. C_Q is the size of eQVzz/h, for ⁹³Nb, which has spin 9/2 and Q = −320 mb (Stone, IAEA, INDC(NDS)-0833, 2021). A site's number counts its element's sites in the structure's order. None is given as a value, since a gradient at Nb didn't settle.", "The gradient at Nb1 didn't settle, since its Vzz of about +0.59 changes by 0.16 on a coarser mesh of k-points.", "At Nb2, Vzz = +0.80 along a and η = 0.49, so ⁹³Nb has C_Q = 6.18 MHz and its highest NQR line at 1.01 MHz. A coarser mesh of k-points changes it by 7%.", "At Nb3, Vzz = −1.11 along b and η = 0.77, so ⁹³Nb has C_Q = 8.60 MHz and its highest NQR line at 1.36 MHz. A coarser mesh of k-points changes it by 6%.", "By Löwdin's projections, Nb2's d orbitals hold 4.38 electrons, and dxy + dx²−y² − (dxz + dyz)/2 − dz² is −0.06, with z along the axis of Vzz; Nb3's d orbitals hold 4.40 electrons, and dxy + dx²−y² − (dxz + dyz)/2 − dz² is +0.03, with z along the axis of Vzz. These counts move charge from anions to cations, so they compare only between sites with like neighbours, and to about 0.03 electron. A positive imbalance makes Vzz more positive, but uneven p orbitals, which aren't counted, often outweigh it.", "Vzz at other sites: V +0.56.", "At another element's site that isn't called unsure, a coarser mesh of k-points may change the gradient by up to a quarter, or by 0.04 × 10²¹ V/m² where it is small."]}, "run_times": {"this_property": ["r²SCAN single point with electric field gradients, 2 runs (12 atoms, spin-polarised): 20 s (480 k-points) and 38 s (960 k-points) on 16 vCPUs (AMD EPYC).", "r²SCAN single point (12 atoms, 480 k-points, spin-polarised): 28 s on 16 vCPUs (AMD EPYC).", "Together these used 23 vCPU-minutes."]}}